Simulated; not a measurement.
{"formula": "MgAuP", "space_group": "P3m1", "property": "optical response and colour of a metal", "method": {"name": "r²SCAN", "program": "dft", "known_error": "In our tests on 21 metals, its reflectance near 633 nm missed the measured one by 4 percentage points in the median, but by 19 to 28 in copper, TiN and AuAl₂, and in an earlier test by 38 in VN."}, "notes": ["The spectrum is that of independent particles, without local fields or spin–orbit coupling. The free electrons' damping isn't calculated, but taken as 0.1 eV. The transitions between bands are smeared by 0.1 eV, and their lifetimes, which would smooth peaks and dips, are left out.", "A reflectance is a flat surface's at normal incidence, and the colour is that of its mirror reflection in daylight. They and ε are means over polarisations. The film is free-standing and has that mean ε, and the sunlight is AM1.5G. The sphere is far smaller than the wavelength, and a value for a range is a mean over photon energy. The dip is the lowest clear local minimum from 390 to 750 nm, and its place is only rough.", "r²SCAN puts the filled d bands of Au too high, so any transitions from them begin too low, in a true metal by some tenths of an eV.", "The lowest plasmon is taken as the first energy at which ε₁ rises through zero with an ε₂ under 2, or under 5 if that zero is sharp. The strongest peak of energy loss can lie far higher. Over 8 eV ε₁ often grazes zero, so the plasmon can be many eV wide, and another zero could have counted. Its energy hasn't been tested against measurement."], "structure": {"cell": {"a": 4.133, "c": 8.157}, "sites": [["Mg", "1a", 0, 0, 0], ["Mg", "1b", "1/3", "2/3", 0.3028], ["Au", "1a", 0, 0, 0.5013], ["Au", "1c", "2/3", "1/3", 0.82], ["P", "1c", "2/3", "1/3", 0.1174], ["P", "1c", "2/3", "1/3", 0.5335]], "relaxed_in": "r²SCAN", "starting_structure": "a calculated one from the Alexandria database"}, "values": {"unscreened_plasma_energy_of_free_electrons_eV": 3.95, "least_unscreened_plasma_energy_over_polarisations_eV": 3.49, "polarisation_of_plasmon_and_onset": "across c", "lowest_plasmon_eV": 14.92, "interband_onset_eV": 0.7, "reflectance_percent": {"450 nm": 31, "550 nm": 26, "633 nm": 27, "650 nm": 27}, "permittivity_at_633_nm": {"ε1": 6.4, "ε2": 4.5}, "dip_in_reflectance": {"wavelength_nm": 730, "reflectance_percent": 25}, "interband_ε2": {"0.5 eV": 0.0, "0.75 eV": 1.9, "1 eV": 12, "1.25 eV": 4.9, "1.5 eV": 2.9, "2 eV": 4.2, "3 eV": 12, "5 eV": 11}, "colour_CIELAB": {"L*": 59, "a*": 2, "b*": -7, "C*": 8}, "sunlight_absorbed_by_an_opaque_piece_percent": 62, "daylight_through_a_10_nm_film_percent": 60, "width_of_hyperbolic_range_eV": 0.0, "absorption_of_a_small_sphere_in_water_um2_per_um3": {"400 to 700 nm": 9.4, "700 to 1350 nm": 12}, "mean_interband_ε2_from_800_to_2500_nm": 5.0}, "ground_state": {"method": "r²SCAN", "program": "dft", "energy_above_hull_meV_per_atom": 86, "magnetic_order": "none"}, "notes_on_the_results": {"notes": ["The free electrons' plasma energy is 3.95 eV (4.2 across c and 3.5 along c). The plasmon is given for light polarised across c, where the crystal conducts best. That polarisation's ε₁ first rises through zero at 0.88 eV, but with an ε₂ of 15 that is too damped to count as a plasmon. The lowest zero that is sharp, or has little loss, is the plasmon at 14.92 eV. By axis, the lowest plasmons are: none under 8 eV (a zero at 0.88 eV is too damped) across c and 0.96 eV along c.", "Up to 8 eV, the mean ε₂ of the transitions between bands has local peaks of 12 at 1.0 eV and 13 at 4.2 eV. For light polarised across c, the ε₂ of the transitions between bands first reaches 1 at 0.70 eV. A clear window, in which it stays under 1 just above the plasmon, is looked for only where the plasmon lies under 5 eV.", "At 633 nm, depending on the polarisation, it reflects 24% across c and 33% along c, a contrast of 9 points.", "Between 0.5 and 5 eV, a small sphere of it in water absorbs with its most prominent peak at 0.86 eV, where its cross-section for each volume is 20 μm² per μm³ and ε is −3.4 + 1.9i for the polarisation that absorbs most. By 5 eV that cross-section has risen further, to 48. The sphere's plasmon needs ε₁ near −3.5 and a small ε₂.", "From 3.62 eV to 4.90 eV, ε₁ is negative for one polarisation and positive for another, and that is the widest of several such stretches. But to count as hyperbolic it has to be larger in size than ε₂ in both, and no such range is 0.05 eV wide. Within that stretch it comes nearest at 4.32 eV, where ε is 5.0 + 14i across c and −3.8 + 12i along c."]}, "run_times": {"this_property": ["r²SCAN single point with independent-particle optics (6 atoms, 576 k-points, 71 bands, k·p interpolation between the k-points): 75 s on 4 vCPUs (Intel Xeon)."]}}